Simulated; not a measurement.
{"formula": "Ba2Au4SnSb3", "space_group": "P-4m2", "property": "Bader charges", "method": {"name": "r²SCAN+rVV10, with Bader's analysis of the density", "program": "our DFT code", "known_error": "In our tests on over 100 crystals, our DFT code's and VASP's mean charges of an element differed by 0.01 e in the median, and by about 0.3 e at most, in perchlorates, where our DFT code's match a calculation with all the electrons."}, "notes": ["Sites are numbered by element in the order of the structure's list, and are given only where an element's atoms differ by 0.05 e or more.", "A Bader charge is not an oxidation state: in a salt it's usually smaller, and in an alloy it also counts how the atoms share the space.", "Our own script averages the atoms' charges, and gives any maximum of the density on a bond between two like atoms of a non-metal or metalloid to those atoms.", "Electrons between the atoms, as in an electride, count as an atom's unless the density has a maximum there.", "The values leave out spin–orbit coupling."], "structure": {"cell": {"a": 4.869, "c": 11.051}, "sites": [["Ba", "2g", 0, 0.5, 0.2389], ["Au", "1a", 0, 0, 0], ["Au", "1b", 0.5, 0.5, 0], ["Au", "2g", 0, 0.5, 0.6282], ["Sn", "1c", 0.5, 0.5, 0.5], ["Sb", "1d", 0, 0, 0.5], ["Sb", "2g", 0, 0.5, 0.8733]], "relaxed_in": "r²SCAN+rVV10", "starting_structure": "a calculated one from the Alexandria database"}, "values": {"mean_charges_e": {"Ba": 1.33, "Au": -0.79, "Sn": 0.33, "Sb": 0.05}, "charges_of_unlike_sites_e": {"Au1": -0.65, "Au2": -0.64, "Au3": -0.92}, "mean_basin_volumes_Å3": {"Ba": 26.8, "Au": 26.3, "Sn": 24.5, "Sb": 26.3}}, "ground_state": {"method": "r²SCAN+rVV10", "program": "our DFT code", "energy_above_hull_meV_per_atom": 7, "magnetic_order": "none"}, "run_times": {"this_property": ["Our DFT code, r²SCAN+rVV10 single point with Bader charges (10 atoms, 384 k-points): 48 s on 4 vCPUs (AMD EPYC)."]}}